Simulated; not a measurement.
{"formula": "NdScO3", "space_group": "Pnma", "property": "the electronic and static permittivities, Born charges and optical vibrations at Γ", "method": {"name": "the dielectric response, starting from the crystal as relaxed in LDA", "program": "our DFT code", "run_in": "LDA", "as_run": ["Our DFT code calculated the response to a field and the vibrations at Γ by perturbation theory in LDA, for the relaxed crystal."], "by_quantity": ["birefringence: LDA, of the electrons alone, at long wavelengths; in size", "refractive index: LDA, of the electrons alone, at long wavelengths"], "in_general": "Perturbation theory gives the electronic permittivity and, except in most magnets, the Born charges. Where it can't take the ground state's functional, another stands in. Harmonic vibrations give the ions' part. Against measurements, r²SCAN's electronic permittivity was typically 5% off (HSE06's 2%), at worst 31% high or 66% low, and the top frequency 3%. Across 120 crystals, r²SCAN's static permittivity was typically 4% off below 20, and 21% above. Our DFT code gives the electrons' response and force constants. A repeat uses VASP. Our own scripts take slopes where runs give only forces or Berry phases, impose symmetry and sum rules, find the modes, and apply Gonze and Lee's formulas.", "caveats": ["Our PAW files hold the 4f electrons of Nd in the core, as those of a trivalent ion, so its 4f moments and levels are left out unless a method treats that shell by name."]}, "notes": ["Our DFT code calculated the response to a field and the vibrations at Γ by perturbation theory in LDA, for the relaxed crystal."], "structure": {"cell": {"a": 5.724, "b": 7.889, "c": 5.497}, "sites": [["Nd", "4c", 0.0581, 0.25, 0.4841], ["Sc", "4a", 0, 0, 0], ["O", "4c", 0.4608, 0.25, 0.608], ["O", "8d", 0.2002, 0.5571, 0.6989]], "relaxed_in": "LDA", "starting_structure": "a measured one from the Crystallography Open Database"}, "values": {"electronic_permittivity": 4.97, "static_permittivity": 23.5, "refractive_index": 2.229, "birefringence": 0.06, "lowest_optical_vibration_at_Γ_in_cm⁻¹": 92, "highest_vibration_at_Γ_without_the_longitudinal_shift_in_cm⁻¹": 681, "highest_vibration_at_Γ_with_the_longitudinal_shift_in_cm⁻¹": 681}, "notes_on_the_results": {"notes": ["Electronic permittivity ε∞, with the ions held: 5.02 along a, 4.81 along b and 5.07 along c, with a mean of 4.97. Well below the gap and above the vibrations, the mean gives a refractive index of 2.229, and the birefringence is 0.060.", "Born charges in e, as means over directions: Nd +3.98 (principal values +3.65, +3.94 and +4.35), Sc +4.06, O1 −2.71 (principal values −3.20, −2.91 and −2.01), O2 −2.67 (principal values −3.35, −2.48 and −2.18).", "Static permittivity, with the ions free and the cell held: 21.7 along a, 23.4 along b and 25.5 along c, with a mean of 23.5. Of the 18.6 that the ions add to the mean, 3.47 comes from the vibration at 175 cm⁻¹ (kinetic energy 56% O, 29% Nd and 14% Sc), 3.20 from that at 157 cm⁻¹ (65% O, 21% Nd and 14% Sc) and 1.69 from that at 343 cm⁻¹ (56% Sc and 44% O). The lowest vibration that adds 0.1 or more is at 108 cm⁻¹ (82% Nd and 13% Sc), and adds 0.16. The polar vibrations' mean frequency, weighted by what each adds and taken over inverse squares, is 217 cm⁻¹.", "Optical vibrations at Γ, without the longitudinal shift, run from 92 to 681 cm⁻¹, and number 57. The lowest one's kinetic energy is 80% Nd and 14% O, and the highest one's 100% O. With the field that a long polar wave brings, the polar vibrations reach 670 cm⁻¹ at most, so the highest frequency is still the 681 of one that isn't polar."]}, "run_times": {"this_calculation": ["Our DFT code, LDA DFPT Γ-point phonons, permittivity and Born charges with their ground state (20 atoms, 36 k-points, 144-point k-mesh for the field's response in a reduced basis): 1.8 min on 16 vCPUs (AMD EPYC)."]}}